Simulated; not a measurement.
{"formula": "Ba3SnO5", "space_group": "I4/mcm", "property": "electronic permittivity and Born charges", "method": {"name": "HSE06 perturbation theory, with the ions held, on the structure from r²SCAN", "program": "dft", "known_error": "In our tests of HSE06 on 19 crystals without moments, the electronic permittivity was typically 2% from the measured one, and at worst 35% too low."}, "notes": ["The indices and the reflectance, at normal incidence, hold well below the gap and above the vibrations, and the polarisability is by Clausius and Mossotti's relation. A single permittivity is a mean over directions, and the single index and the reflectance follow from the mean electronic permittivity. The principal indices are listed lowest first, and the birefringence is their spread.", "Tensors have x along a and y in the plane of a and b, and a Born tensor is that of the atom at its site's listed position, with a row for each direction of the field. An element's sites are numbered in the structure's order.", "The values leave out spin–orbit coupling.", "The remaining notes are on the crystal's structure and ground state.", "The gap of an oxide of Zn, Cd, In or tetravalent Sn in r²SCAN is often half the real one."], "caution": "Some of these results are doubtful; see the notes after them.", "structure": {"cell": {"a": 7.317, "c": 12.409}, "sites": [["Ba", "4a", 0, 0, 0.25], ["Ba", "8h", 0.1812, 0.6812, 0], ["Sn", "4b", 0, 0.5, 0.25], ["O", "4c", 0, 0, 0], ["O", "16l", 0.1474, 0.6474, 0.3481]], "relaxed_in": "r²SCAN", "starting_structure": "a calculated one from the Alexandria database"}, "values": {"electronic_permittivity": 3.66, "refractive_index": 1.91, "principal_refractive_indices": [1.909, 1.909, 1.922], "birefringence": 0.013, "reflectance_below_the_gap": 0.098, "electronic_polarisability_Å3_per_formula_unit": 18.6, "electronic_permittivity_tensor": [[3.64, 0, 0], [0, 3.64, 0], [0, 0, 3.69]], "born_charges_e": [{"site": "Ba1", "mean": 2.64, "tensor": [[2.61, 0, 0], [0, 2.61, 0], [0, 0, 2.7]]}, {"site": "Ba2", "mean": 2.74, "tensor": [[2.8, -0.17, 0], [-0.17, 2.8, 0], [0, 0, 2.62]]}, {"site": "Sn", "mean": 3.16, "tensor": [[3.04, 0, 0], [0, 3.04, 0], [0, 0, 3.39]]}, {"site": "O1", "mean": -2.61, "tensor": [[-2.81, 0.25, 0], [-0.25, -2.81, 0], [0, 0, -2.21]]}, {"site": "O2", "mean": -2.17, "tensor": [[-2.11, -0.2, -0.31], [-0.2, -2.11, -0.31], [-0.33, -0.33, -2.28]]}]}, "ground_state": {"method": "r²SCAN", "program": "dft", "energy_above_hull_meV_per_atom": 111, "magnetic_order": "none"}, "notes_on_the_results": {"notes": ["The structure's stability wasn't tested in HSE06. In r²SCAN a vibration at Γ is imaginary, at 100i cm⁻¹."]}, "run_times": {"this_property": ["HSE06 single point (18 atoms, 16 k-points): 14 s on 16 vCPUs (AMD EPYC).", "HSE06 DFPT permittivity and Born charges with their ground state (18 atoms, 16 k-points): 7.5 min on 16 vCPUs (AMD EPYC).", "Together these used 2.1 vCPU-hours."]}}